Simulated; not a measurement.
{"formula": "Fe(SCN)2", "space_group": "C2/m", "property": "band gap", "method": {"name": "HSE06, without phonons or spin–orbit coupling", "program": "dft", "known_error": "In our tests on 44 magnetic insulators of 3d metals, HSE06 missed the measured gap, mostly an edge of absorption, by 0.7 eV on average, and was usually too wide."}, "notes": ["Whether the gap is direct is judged in the zone of the magnetic cell, which is twice as large as the crystal's primitive cell and folds its bands.", "HSE06 can open a false gap in a magnetic chalcogenide, pnictide or intermetallic compound of V, Cr, Fe, Co or Ni that is really a metal, or make a real gap far too wide: in one of our tests three times the measured one.", "Excitations within a partly filled d shell can absorb light far below this gap.", "The remaining notes are on the crystal's structure and ground state.", "r²SCAN+rVV10 can choose the wrong magnetic order, or give one to a crystal that really has none."], "caution": "The crystal's structure or ground state is in some doubt; see the notes after the results.", "values": {"band_gap_eV": 2.92, "gap_type": "indirect", "least_direct_gap_eV": 2.97}, "measured": ["Measured: band gap 3.2 eV (powder, diffuse reflectance)."], "structure": {"cell": {"a": 10.538, "b": 3.7, "c": 6.096, "beta": 104.9}, "sites": [["Fe", "2a", 0, 0, 0], ["C", "4i", 0.2387, 0, 0.7837], ["N", "4i", 0.1373, 0, 0.8283], ["S", "4i", 0.3826, 0, 0.7266]], "relaxed_in": "r²SCAN+rVV10", "starting_structure": "a measured one from the Crystallography Open Database"}, "ground_state": {"method": "r²SCAN+rVV10", "program": "dft", "energy_above_hull_meV_per_atom": 365, "band_gap_eV": 0.78, "magnetic_order": "antiferromagnetic"}, "notes_on_the_results": {"notes": ["The remaining notes are on the crystal's structure and ground state.", "In its magnetic order, a distortion shifts atoms by up to 0.01 Å, which is averaged out in the structure that is given."]}, "run_times": {"this_property": ["HSE06 single point with band energies (14 atoms, 36 k-points, bands at 8 k-points, spin-polarised): 33 s on 16 vCPUs (AMD EPYC)."]}}